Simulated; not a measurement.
{"formula": "C4H4ClCuN2S", "space_group": "P-1", "property": "band gap", "method": {"name": "HSE06, without phonons or spin–orbit coupling, but for the values that name the coupling", "program": "dft", "known_error": "In our tests on 80 compounds of Cu or Ag, HSE06 missed the measured gap by 0.35 eV on average, and was usually too narrow."}, "notes": ["Coordinates of k are in the reciprocal axes of the conventional cell.", "The remaining notes are on the crystal's structure and ground state.", "r²SCAN binds monovalent Cu in halides too weakly against divalent Cu and the metal, by 0.3 to 0.5 eV for each Cu atom in our tests against measurement. So it makes the real CuCl, CuBr and CuI unstable, and halides with less Cu too stable."], "structure": {"cell": {"a": 7.234, "b": 7.334, "c": 12.867, "alpha": 84.63, "beta": 83.88, "gamma": 63.87}, "sites": [["Cu", "2i", 0.0514, 0.1835, 0.2546], ["Cu", "2i", 0.1659, 0.0036, 0.8425], ["C", "2i", 0.1046, 0.3911, 0.6842], ["C", "2i", 0.1567, 0.6198, 0.561], ["C", "2i", 0.2634, 0.4708, 0.4896], ["C", "2i", 0.2877, 0.2776, 0.5199], ["C", "2i", 0.2912, 0.9158, 0.0615], ["C", "2i", 0.3315, 0.4025, 0.9804], ["C", "2i", 0.4165, 0.3726, 0.8793], ["C", "2i", 0.4495, 0.2735, 0.0586], ["N", "2i", 0.0796, 0.5832, 0.6557], ["N", "2i", 0.2073, 0.2436, 0.6144], ["N", "2i", 0.3636, 0.8795, 0.9606], ["N", "2i", 0.3985, 0.7848, 0.1389], ["H", "2i", 0.1306, 0.7758, 0.5418], ["H", "2i", 0.2368, 0.0955, 0.6397], ["H", "2i", 0.18, 0.5225, 0.9989], ["H", "2i", 0.3243, 0.5053, 0.414], ["H", "2i", 0.3385, 0.8166, 0.2159], ["H", "2i", 0.3635, 0.1492, 0.4706], ["H", "2i", 0.347, 0.4702, 0.8121], ["H", "2i", 0.3956, 0.2945, 0.1407], ["S", "2i", 0.0136, 0.3363, 0.8041], ["S", "2i", 0.0678, 0.1279, 0.0912], ["Cl", "2i", 0.2523, 0.9214, 0.3641], ["Cl", "2i", 0.3723, 0.8024, 0.7062]], "relaxed_in": "r²SCAN+rVV10", "starting_structure": "a measured one from the Crystallography Open Database"}, "values": {"band_gap_eV": 2.16, "gap_type": "direct", "valence_top_at": "Γ", "conduction_bottom_at": "Γ", "least_direct_gap_eV": 2.16, "band_gap_with_spin_orbit_eV": 2.15}, "ground_state": {"method": "r²SCAN+rVV10", "program": "dft", "energy_above_hull_meV_per_atom": 239, "band_gap_eV": 1.15, "magnetic_order": "none"}, "notes_on_the_results": {"notes": ["The conduction bands are as low at the zone-boundary point k = (0, 0, 0.5), to within 0.01 eV.", "The gap with spin–orbit coupling is HSE06's, less the 0.01 eV that the coupling takes from the gap in r²SCAN on this structure.", "The remaining notes are on the crystal's structure and ground state.", "Its volume ends 5% smaller than in the measured structure from which it began. The calculation leaves out thermal and zero-point expansion."]}, "run_times": {"this_property": ["HSE06 single point with band energies (52 atoms, 18 k-points, bands at 8 k-points): 46 s on 32 vCPUs (AMD EPYC).", "r²SCAN single point, 2 runs (52 atoms): 9 s (18 k-points) and 25 s (75 k-points) on 16 vCPUs (AMD EPYC).", "r²SCAN single point with band energies, 3 runs (52 atoms, 18 k-points): from 15 s (bands at 15 k-points) to 34 s (bands at 89 k-points) on 16 vCPUs (AMD EPYC), summing to 74 s.", "r²SCAN+SOC single point with band energies (52 atoms, 18 k-points, with a search for the band edges over many further k-points): 32 s on 16 vCPUs (AMD EPYC).", "Together these used 62 vCPU-minutes.", "Of these, the runs added for a study of the band edges with spin–orbit coupling (methods run: r²SCAN, r²SCAN+SOC) used 37 vCPU-minutes.", "A calculation may also rest on runs that weren't added for it."]}}